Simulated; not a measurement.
{"formula": "Ba8Ag2P", "space_group": "C2/m", "property": "magnetic moments under pressure", "method": {"name": "r²SCAN, from cells of slightly less and more volume with the shape and atoms relaxed, at 0 K", "program": "dft", "known_error": "In our tests of r²SCAN on three strongly magnetic metals, the net moment's fall with pressure was within 12% of the measured one in two of them, but three times too small in YFe₂, and in 29 crystals whose d ln m/d ln V was 1 or more, another meta-GGA found no magnetic order in half, and typically differed by a factor of two in the rest."}, "notes": ["The remaining notes are on the crystal's structure and ground state.", "r²SCAN can give a metal moments that are too large, or that the real one lacks, and can choose the wrong order."], "caution": "Some of these results are doubtful; see the notes after them.", "structure": {"cell": {"a": 21.832, "b": 4.458, "c": 11.767, "beta": 93.14}, "sites": [["Ba", "4i", 0.0976, 0, 0.5437], ["Ba", "4i", 0.1448, 0, 0.9681], ["Ba", "4i", 0.2709, 0, 0.6923], ["Ba", "4i", 0.4842, 0, 0.8115], ["Ag", "4i", 0.3468, 0, 0.2553], ["P", "2a", 0, 0, 0]], "relaxed_in": "r²SCAN", "starting_structure": "a calculated one from the Alexandria database"}, "values": {"log_moment_slope_with_log_volume": null, "hydrostatic_bulk_modulus_GPa": null}, "ground_state": {"method": "r²SCAN", "program": "dft", "energy_above_hull_meV_per_atom": 26, "magnetic_order": "antiferromagnetic"}, "notes_on_the_results": {"notes": ["Under pressure the cell's shape doesn't follow smoothly, so the numbers that follow may be far off, and don't count as results. With 2% less and more volume (steps of 0.02 in ln V), and the shape and atoms relaxed, in the same magnetic order, the pressure changes by +0.26 and −0.24 GPa, which is a bulk modulus of 12.5 GPa. Each 1% of volume changes a by 0.36%, b by 0.22% and c by 0.42%, and the angles too. Since layers, chains and molecules are too easily squeezed without dispersion forces, that modulus can't be trusted, and nor can a slope per GPa, so neither counts as a result. The integral of the spin density's size, which is 0.37 μB per atom, changes by −0.22% when squeezed and by −0.03% when stretched, so d ln m/d ln V is 0.05.", "Its elastic constants didn't settle whether the structure is mechanically stable, and these results are for it with its symmetry kept."]}, "run_times": {"this_property": ["r²SCAN relaxation in a fixed cell, 9 runs (11 atoms, 150 k-points, spin-polarised): from 1.7 min (1 step) to 12 min (5 steps) on 16 vCPUs, summing to 53 min."]}}